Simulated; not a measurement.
{"formula": "La3Ni7Zn2", "space_group": "R-3m", "property": "Bader charges", "method": {"name": "r²SCAN, with Bader's analysis of the density", "program": "our DFT code", "known_error": "In our tests on over 100 crystals, our DFT code's and VASP's mean charges of an element differed by 0.01 e in the median, and by about 0.3 e at most, in perchlorates, where our DFT code's match a calculation with all the electrons."}, "notes": ["Sites are numbered by element in the order of the structure's list, and are given only where an element's atoms differ by 0.05 e or more.", "A Bader charge is not an oxidation state: in a salt it's usually smaller, and in an alloy it also counts how the atoms share the space.", "Our own script averages the atoms' charges, and gives any maximum of the density on a bond between two like atoms of a non-metal or metalloid to those atoms.", "Electrons between the atoms, as in an electride, count as an atom's unless the density has a maximum there."], "structure": {"cell": {"a": 5.186, "c": 24.349}, "sites": [["La", "3a", 0, 0, 0], ["La", "6c", 0, 0, 0.1401], ["Ni", "3b", 0, 0, 0.5], ["Ni", "18h", 0.1626, 0.8374, 0.4146], ["Zn", "6c", 0, 0, 0.3313]], "relaxed_in": "r²SCAN", "starting_structure": "a calculated one from the Alexandria database"}, "values": {"mean_charges_e": {"La": 1.24, "Ni": -0.51, "Zn": -0.07}, "charges_of_unlike_sites_e": {"La1": 1.38, "La2": 1.18}, "mean_basin_volumes_Å3": {"La": 20.0, "Ni": 14.6, "Zn": 13.3}}, "ground_state": {"method": "r²SCAN", "program": "our DFT code", "energy_above_hull_meV_per_atom": 22, "magnetic_order": "none"}, "run_times": {"this_property": ["Our DFT code, r²SCAN single point with Bader charges (12 atoms, 500 k-points): 30 s on 4 vCPUs (AMD EPYC)."]}}